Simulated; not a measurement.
{"formula": "K2ZrGe2O6", "space_group": "C2/m", "property": "relaxed structure and formation energy", "method": {"name": "r²SCAN", "program": "dft", "known_error": "On oxides and halides in our tests, it missed measured formation enthalpies by 0.07 eV per atom and volumes by 1% on average. Its competing phases and elements may have used any of our builds. Put on one zero, their energies agreed within 0.13 meV per atom in nine of ten, but about one magnetic run in fifty ended in another state."}, "notes": ["A learned potential took the relaxation's first steps, and DFT finished it. No distortion of lower symmetry was looked for, except any that an order of spins or orbitals brings, so the crystal may be unstable against one.", "The hull is built from a list of measured and predicted phases of these elements, in the same method. Most of those were relaxed by a learned potential and then loosely by DFT, which in a few left the potential's cell as it was.", "In our tests the cohesive energies of 22 transition metals missed by 0.4 eV per atom on average, and a compound carries its elements' errors in proportion.", "A label such as O1 counts that element's sites, in the structure's order.", "The formation energy is relative to bcc K, ω-Zr (lower in r²SCAN than its usual form), diamond Ge and O₂ molecules.", "Our list of phases has no other structure of this formula, so none was compared.", "The gap in r²SCAN is typically 20 to 30% too narrow, by our tests."], "values": {"formation_energy_eV_per_atom": -2.347, "energy_above_hull_meV_per_atom": 15, "cohesive_energy_eV_per_atom": 5.27, "band_gap_eV": 3.88, "gap_is_direct": false, "least_direct_gap_eV": 4.05, "density_g_per_cm3": 4.09, "volume_Å3_per_atom": 15.16, "magnetic_order": "none", "dimensions_of_bonding": 3, "is_polar": false, "nearest_neighbours_Å": {"Ge–O": 1.76, "Zr–O": 2.08, "K–O": 2.78}, "neighbours": {"K": "9 O at 2.78 to 3.09 Å", "Zr": "6 O (2 at 2.08 and 4 at 2.10 Å) [ZrO₆ octahedron]", "Ge": "3 O at 1.76 Å and 1 Ge at 2.41 Å [GeO₃, with angles of 110 and 111°]", "O1": "1 Ge at 1.76 Å, 1 Zr at 2.08 Å (Ge–O–Zr 169°) and 3 K (1 at 2.88 and 2 at 3.09 Å)", "O2": "1 Ge at 1.76 Å, 1 Zr at 2.10 Å (Ge–O–Zr 148°) and 3 K (1 at 2.78, 1 at 2.98 and 1 at 3.03 Å)"}, "shortest_distances_of_other_pairs_Å": {"K–Ge": 3.3, "K–K": 3.54, "K–Zr": 3.68, "Zr–Ge": 3.71}, "lowest_mixture_of_other_formulas": [{"formula": "K2ZrGe2O7", "space_group": "C2/c", "share_of_atoms": 0.701, "formation_energy_eV_per_atom": -2.426, "structure_is_from": "the Materials Project"}, {"formula": "K4Zr5O12", "space_group": "P-3m1", "share_of_atoms": 0.136, "formation_energy_eV_per_atom": -3.19, "structure_is_from": "the Materials Project"}, {"formula": "K2GeO3", "space_group": "Cmce", "share_of_atoms": 0.117, "formation_energy_eV_per_atom": -1.932, "structure_is_by_analogy": true}, {"formula": "Ge", "share_of_atoms": 0.045}], "energy_above_that_mixture_meV_per_atom": 15}, "structure": {"cell": {"a": 9.901, "b": 5.806, "c": 6.822, "beta": 121.72}, "sites": [["K", "4i", 0.209, 0, 0.6863], ["Zr", "2a", 0, 0, 0], ["Ge", "4i", 0.4519, 0, 0.2972], ["O", "4i", 0.2436, 0, 0.1324], ["O", "8j", 0.0283, 0.2521, 0.2401]], "relaxed_in": "r²SCAN", "before_relaxation": {"source": "a calculated one from the Alexandria database", "space_group": "C2/m", "cell": {"a": 10.035, "b": 5.885, "c": 6.905, "beta": 121.46}, "sites": [["K", "4i", 0.2108, 0, 0.6863], ["Zr", "2a", 0, 0, 0], ["Ge", "4i", 0.4505, 0, 0.2964], ["O", "4i", 0.243, 0, 0.1359], ["O", "8j", 0.0264, 0.2521, 0.2391]]}}, "notes_on_the_results": {"notes": ["Through its 6 O, Zr shares corners with 6 Ge. Through its 3 O, Ge shares corners with 3 Zr. That count leaves out K.", "No moments survive from a start with parallel spins.", "The band gap is indirect, from the zone-boundary point k = (0, 0, 0.5) to the zone-boundary point k = (1, 0, −0.5). The least direct gap lies at the zone-boundary point k = (1, 0, −0.5). Here k is in the reciprocal axes of the conventional cell."]}, "run_times": {"relaxation_and_ground_state": ["The learned potential PET-MAD, first guess at the structure, which DFT may not use (11 atoms): 17 s on 4 vCPUs (AMD EPYC).", "r²SCAN single point, 2 runs (11 atoms): 17 s (60 k-points, spin-polarised) and 17 s (240 k-points) on 4 vCPUs (Intel Xeon).", "r²SCAN relaxation (11 atoms, 60 k-points, 6 steps): 12 s on 4 vCPUs (Intel Xeon).", "r²SCAN single point with band energies (11 atoms, 60 k-points, bands at 118 k-points): 7 s on 16 vCPUs (Intel Xeon).", "r²SCAN single point with band energies (11 atoms, 60 k-points, bands at 22 k-points): 7 s on 4 vCPUs (AMD EPYC).", "Together these used 6.5 vCPU-minutes."]}}